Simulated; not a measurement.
{"formula": "Ho3GaS6", "space_group": "Cmc2_1", "property": "surface energy and band edges", "of": {"face": "(0 1 0)", "termination": "2 S, with S at 0.13 Å beneath it as cut"}, "method": {"name": "r²SCAN on a slab, with HSE06 for the band edges that are marked so", "program": "our DFT code", "known_error": "In our tests on ten faces, ionisation energies were on average 0.4 eV off in HSE06 and 0.8 in r²SCAN, and up to 1.1 and 1.7 too low (MgO), and seven faces' affinities 0.3 and 0.4 eV off on average, and up to 0.9 and 1.2; the surface energy is untested."}, "notes": ["The band edges are the crystal's own, and leave out the face's states in the gap.", "The cut breaks 17.6 Ho–S (2.70 to 2.94 Å) bonds per nm², for the two new faces together.", "The band edges leave out the 4f levels of Ho, which may really lie in the gap and set the ionisation energy or the affinity.", "The slab is bare and stoichiometric. A learned potential (PET-OMat) chose its cut and starting positions, from which r²SCAN relaxed it, with its middle held. A reconstruction may have been missed.", "The remaining notes are on the crystal's structure and ground state.", "Ho is calculated as trivalent, with its 4f electrons held in the core, so their moment and levels are left out. Its PAW file is pslibrary's, regenerated with an added f projector that was set by agreement with VASP.", "The gap in r²SCAN is usually too narrow, but the 4f levels that are left out, above all Pr's and Tb's, can really lie inside a wide gap, and make the real one narrower still."], "values": {"surface_energy_J_per_m2": 0.96, "ionisation_energy_eV": 7.18, "electron_affinity_eV": 4.7, "ionisation_energy_hse06_eV": 7.59, "electron_affinity_hse06_eV": 4.53, "gap_at_face_eV": 1.34, "filled_surface_states_above_valence_top_eV": 1.15, "tensile_surface_stress_averaged_over_directions_N_per_m": -0.8, "outer_atoms_move_out_from_slab_middle_A": {"S": 0.23}}, "structure": {"cell": {"a": 10.622, "b": 13.193, "c": 6.415}, "sites": [["Ho", "4a", 0, 0.0978, 0], ["Ho", "8b", 0.1848, 0.4006, 0.0896], ["Ga", "4a", 0, 0.299, 0.626], ["S", "4a", 0, 0.2826, 0.275], ["S", "4a", 0, 0.4595, 0.7714], ["S", "8b", 0.1627, 0.0307, 0.2936], ["S", "8b", 0.1656, 0.2325, 0.8054]], "relaxed_in": "r²SCAN", "starting_structure": "a calculated one from the Materials Project", "slab": {"atoms": 60, "thickness_A": 19.8, "surface_cell": {"a": 6.41, "b": 10.62, "gamma": 90.0}}}, "ground_state": {"method": "r²SCAN", "program": "our DFT code", "energy_above_hull_meV_per_atom": 0, "magnetic_order_without_4f_moments": "none"}, "run_times": {"this_property": ["The learned potential PET-OMat, first guess at the structure, which DFT may not use (20 atoms): 9 s on 4 vCPUs (Intel Xeon).", "The learned potential PET-OMat, screening and relaxations of candidate slabs, 4 runs (at most 128 atoms): from 91 s (1 face) to 9.0 min (13 faces) on 16 vCPUs (AMD EPYC), summing to 17 min.", "Our DFT code, r²SCAN relaxation in a fixed cell (40 atoms, 6 k-points, cell with vacuum, 4 steps): 49 s on 4 vCPUs (Intel Xeon 6975P-C).", "Our DFT code, r²SCAN relaxation in a fixed cell, 5 runs (6 k-points, cell with vacuum): from 19 s (40 atoms, 5 steps) to 46 s (60 atoms, 8 steps) on 16 vCPUs (AMD EPYC), summing to 2.5 min.", "Our DFT code, r²SCAN single point, 10 runs: from 22 s (20 atoms, 36 k-points) to 94 s (40 atoms, 12 k-points, cell with vacuum) on 4 vCPUs, summing to 7.0 min.", "Our DFT code, r²SCAN single point, 10 runs: from 24 s (40 atoms, 28 k-points) to 6.8 min (200 atoms, 4 k-points, cell with vacuum) on 16 vCPUs (AMD EPYC), summing to 24 min.", "Our DFT code, r²SCAN single point (200 atoms, 16 k-points, cell with vacuum): 17 min on 32 vCPUs (Intel Xeon).", "Our DFT code, r²SCAN single point with band energies, 3 runs (60 atoms, cell with vacuum): from 53 s (8 k-points, bands at 14 k-points) to 87 s (12 k-points, bands at 16 k-points) on 16 vCPUs (AMD EPYC), summing to 3.5 min.", "Our DFT code, r²SCAN single point with band energies, 2 runs (20 atoms, bands at 1 k-point): 15 s (16 k-points) and 24 s (36 k-points) on 4 vCPUs (AMD EPYC).", "Our DFT code, HSE06 single point with band energies (20 atoms, 36 k-points, bands at 3 k-points): 4.6 min on 16 vCPUs (AMD EPYC).", "Our DFT code, HSE06 single point, 3 runs (40 atoms, 4 k-points, cell with vacuum): 12 to 22 min each on 16 vCPUs (AMD EPYC), summing to 49 min.", "Together these used 37 vCPU-hours.", "These runs were for 6 cuts of its faces together."]}}